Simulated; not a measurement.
{"formula": "Ni3Rh8", "space_group": "C2/m", "property": "relaxed structure and formation energy", "method": {"name": "r²SCAN", "program": "our DFT code", "known_error": "On magnetic metals in our tests, it missed measured formation enthalpies by 0.08 eV per atom and volumes by 2% on average. Its competing phases and elements may have used any of our builds. Put on one zero, their energies agreed within 0.13 meV per atom in nine of ten, but about one magnetic run in fifty ended in another state."}, "notes": ["A learned potential took the relaxation's first steps, and DFT finished it. No distortion of lower symmetry was looked for, except any that an order of spins or orbitals brings, so the crystal may be unstable against one.", "The hull is built from a list of measured and predicted phases of these elements, in the same method. Most of those were relaxed by a learned potential and then loosely by DFT, which in a few left the potential's cell as it was.", "In our tests the cohesive energies of 22 transition metals missed by 0.4 eV per atom on average, and a compound carries its elements' errors in proportion.", "The states at the Fermi level are averaged over about 0.1 eV.", "A label such as Ni1 counts that element's sites, in the structure's order.", "The formation energy is relative to ferromagnetic fcc Ni and fcc Rh.", "Our list of phases has no other structure of this formula, so none was compared.", "The calculation leaves out spin–orbit coupling, which is strong on Rh, and can change or remove the moments, and with them the order and any gap.", "r²SCAN can give a metal moments that are too large, or that the real one lacks, and can choose the wrong order."], "values": {"formation_energy_eV_per_atom": 0.039, "energy_above_hull_meV_per_atom": 40, "cohesive_energy_eV_per_atom": 5.19, "band_gap_eV": 0.0, "states_at_fermi_level_per_eV_per_atom": 1.23, "unenhanced_sommerfeld_coefficient_mJ_per_K2_per_mol_of_atoms": 2.91, "density_g_per_cm3": 11.56, "volume_Å3_per_atom": 13.05, "magnetic_order": "antiferromagnetic", "kind_of_order_is_decided_in_this_method": true, "net_moment_μB_per_formula_unit": 0.0, "dimensions_of_bonding": 3, "is_polar": false, "nearest_neighbours_Å": {"Ni–Rh": 2.56, "Rh–Rh": 2.61}, "neighbours": {"Ni1": "8 Rh (2 at 2.59, 4 at 2.62 and 2 at 2.65 Å) and 4 Ni at 2.62 Å [cuboctahedron]", "Ni2": "10 Rh at 2.56 to 2.66 Å and 2 Ni at 2.62 Å [cuboctahedron]", "Rh1": "10 Rh at 2.63 to 2.73 Å and 2 Ni at 2.64 Å [cuboctahedron]", "Rh2": "4 Ni (1 at 2.59, 2 at 2.63 and 1 at 2.66 Å) and 8 Rh at 2.63 to 2.71 Å [cuboctahedron]", "Rh3": "7 Ni at 2.56 to 2.65 Å and 5 Rh (2 at 2.61, 1 at 2.63 and 2 at 2.64 Å) [cuboctahedron]", "Rh4": "11 Rh at 2.63 to 2.71 Å and 1 Ni at 2.66 Å [cuboctahedron]"}, "lowest_mixture_of_other_formulas": [{"formula": "Rh", "share_of_atoms": 0.659}, {"formula": "Ni4Rh", "space_group": "I4/m", "share_of_atoms": 0.341, "formation_energy_eV_per_atom": -0.002, "structure_is_from": "Alexandria"}], "energy_above_that_mixture_meV_per_atom": 40}, "structure": {"cell": {"a": 8.353, "b": 3.743, "c": 9.529, "beta": 105.45}, "sites": [["Ni", "2a", 0, 0, 0], ["Ni", "4i", 0.4531, 0, 0.1773], ["Rh", "4i", 0.0926, 0, 0.6417], ["Rh", "4i", 0.1784, 0, 0.2675], ["Rh", "4i", 0.2755, 0, 0.913], ["Rh", "4i", 0.3653, 0, 0.547]], "relaxed_in": "r²SCAN", "before_relaxation": {"source": "a calculated one from the Alexandria database", "space_group": "C2/m", "cell": {"a": 8.416, "b": 3.785, "c": 9.649, "beta": 105.86}, "sites": [["Ni", "2a", 0, 0, 0], ["Ni", "4i", 0.4518, 0, 0.1785], ["Rh", "4i", 0.094, 0, 0.6414], ["Rh", "4i", 0.1765, 0, 0.2671], ["Rh", "4i", 0.2765, 0, 0.9132], ["Rh", "4i", 0.3654, 0, 0.5468]]}}, "repeats": [{"of": "relaxation and ground state", "report": ["VASP relaxed Ni₃Rh₈ again in r²SCAN, from our DFT code's structure but with its own starting spins, with VASP's own PAW files and energies of the elements. Our DFT code's values are in brackets.", "It has space group C2/m, with a = 8.350 Å (8.353 Å), b = 3.740 Å (3.743 Å), c = 9.532 Å (9.529 Å), β = 105.29° (105.45°), and no atom shifted by more than 0.012 Å within the cell.", "Formation energy: 0.042 eV per atom (0.039).", "Volume: 13.05 Å³ per atom (13.05).", "Net moment: 5.87 μB per formula unit (0.00).", "Largest site moment: 0.95 μB (0.96).", "Magnetism: undecided, since the states that were compared may fill their orbitals differently. The results here are for the one that ends lowest, which is ferromagnetic, with a net moment of 5.87 μB per formula unit (μ₀M = 0.476 T). The moments within atomic spheres, whose radii are about 0.4 of each atom's shortest bond and so grow with it, are Ni1 0.95, Ni2 0.93, Rh1 0.26, Rh2 0.41, Rh3 0.79, Rh4 0.22 μB.", "This is the lowest state found from 54 collinear starts. On the structure relaxed from parallel spins, rougher runs with fewer k-points give the states these energies in meV per magnetic atom, by the share of pairs that are opposed: none of Ni2–Rh3 at 2.56 Å, none of Ni1–Ni2 at 2.61 Å, none of Ni1–Rh3 at 2.63 Å, none of Ni2–Rh2 at 2.66 Å and all of Rh2–Rh2 at 4.67 Å, −38; parallel with another filling of the orbitals, −31; none of Ni2–Rh3 at 2.56 Å, all of Ni1–Ni2 at 2.61 Å and all of Ni1–Rh3 at 2.63 Å (0.2 μB on only half of the Rh), −2.3; parallel, 0; all of Ni2–Rh3 at 2.56 Å, none of Ni2–Rh2 at 2.66 Å and all of Rh2–Rh2 at 4.67 Å (0.7 μB on only 2/3 of the Ni and 0.2 μB on Rh), +7.7. With each relaxed and with the full k-points, the best other state (all of Ni1–Ni2 at 2.61 Å) lies 25 meV per magnetic atom higher. The list leaves out further states, from −1.9 up. The atoms that count as magnetic here are all of the Ni and 1/4 of the Rh.", "The rougher runs and the final ones disagree by far more than their k-points explain, so they probably reached different fillings of the orbitals. So the differences from parallel spins in the list aren't couplings of the spins and aren't counted as such, and the order is in doubt.", "VASP gave no result for the bands, so that hasn't been repeated."], "run_times": {"this_calculation": ["The learned potential PET-OMat, finite-difference Hessian to precondition DFT's relaxation, 10 runs: from 6 s to 14 s (both of those: 11 atoms) on 4 vCPUs, summing to 90 s."]}}], "run_times": {"relaxation_and_ground_state": ["The learned potential PET-OMat, first guess at the structure, which DFT may not use (11 atoms): 7 s on 4 vCPUs (AMD EPYC).", "Our DFT code, r²SCAN single point, 2 runs (11 atoms): 20 s (240 k-points, light settings) and 24 s (72 k-points, spin-polarised) on 4 vCPUs (Intel Xeon).", "Our DFT code, r²SCAN single point, 44 runs (spin-polarised): from 9 s to 2.4 min (both of those: 22 atoms, 120 k-points, light settings) on 16 vCPUs, summing to 28 min.", "Our DFT code, r²SCAN relaxation, 2 runs (spin-polarised): 16 s (11 atoms, 288 k-points, 5 steps) and 1.9 min (22 atoms, 392 k-points, 4 steps) on 16 vCPUs.", "Our DFT code, r²SCAN single point with band energies (22 atoms, 392 k-points, bands at 232 k-points, spin-polarised): 3.3 min on 16 vCPUs (Intel Xeon).", "Together these used 9.0 vCPU-hours."]}}